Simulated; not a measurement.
{"step": "Ti(CH3CH(CH3)O)(NH2)* + H* → Ti(NH2)* + CH3CH(CH3)OH*", "face": "TiN(100)", "about": "Part of a network of reactions for the thermal atomic layer deposition of TiN on itself. The slab was cut from the crystal at rev-vdW-DF2's lattice (a = 4.230 Å), and is 6.4 Å thick, with its lowest 50% of atoms held and N and Ti outermost. In rev-vdW-DF2 it had the lowest surface energy of 6 endings with the film's own formula, of 6 low-index faces that aren't polar, each in its smallest cell. In rev-vdW-DF2's tests of this slab with Cl, CO and an adatom, a finer k-mesh than the energies' moved an energy of adsorption by up to 0.03 eV (1.4%), a wider cell (where the site was the same) by 0.010 eV (0.5%), and more held layers by 0.12 eV (6.2%), where the percentages are of those energies' mean size. Its low work function can bring the program's warning of density in the vacuum, but 7.5 Å more vacuum moved the energies of NH₃, NH₂ and Br by under 0.001 eV (0.1% of their binding). Vibrations are taken on a rigid slab, so by the reduced mass the stretch of a bond to one of its N, other than H's, can be a quarter or more too low.", "method": "Plane-wave PAW DFT in our DFT code. rev-vdW-DF2 made the structures and vibrations, from starts that learned potentials proposed, and r²SCAN+rVV10, optB88-vdW and RPBE are single points on those structures. optB88-vdW is close kin to rev-vdW-DF2, so their agreement shows little, and RPBE has no dispersion, so it binds large fragments too weakly. A star marks what is adsorbed. Each fragment is alone in its cell on a clean face, where a film that grows is crowded and rough. Energies are electronic, with no zero-point energy unless they say so. The slab is Ti48N48, with its lowest 48 atoms held, in a cell of 1.07 nm² by 25 Å, with a dipole correction. Its k-mesh is 2×2 shifted for structures and 3×3 for energies, which are extrapolated from a Gaussian smearing of 0.2 eV. Each energy had a search for lower electronic states. rev-vdW-DF2's also tested for a magnet, and the other methods have spin only where it found one. Wavenumbers are with the slab held still, so by the reduced mass the stretch of a bond to one of its atoms is too low, by up to about half where that atom is much the lighter. Reactants and products are each at their lowest found, and apart, from runs that aren't among those timed here. Atoms count as bonded within 1.22 times the sum of their covalent radii plus 0.1 Å, and hollows of different stacking aren't told apart.", "search": "The learned potential PET-MAD began 36 scans and 80 guesses with the bonds half made, and refined the lowest. Another learned potential climbed from 32 copies of the lowest tops. DFT tried 2 of the lowest paths, and a lower one may exist. Moves between sites and conformers are taken to be faster than the step. One calculator jumped between all these structures, which is the likely cause of any warning on its trajectory's energy.", "known_errors": ["Against 15 barriers of small molecules on Ru, Rh, Ir and NiAl, derived from measurements (three are those of functionals that match molecular beams, one of them RPBE), the mean absolute error was 0.41 eV (46% of the mean size) in rev-vdW-DF2, 0.50 (55%) in r²SCAN+rVV10, 0.35 (39%) in optB88-vdW and 0.16 (18%) in RPBE. On average rev-vdW-DF2 put the 7 from the gas 0.56 eV (77%) too low, the 5 splittings on the surface 0.29 eV (31%) too low and the 3 recombinations 0.28 eV (22%) too high. In rev-vdW-DF2, 29 differences between them of over 0.2 eV (0.87 on average) were 58% off, and 86% had the right sign. So rev-vdW-DF2 missed our pass mark (0.2 eV and 25%, with differences under 50% off and 85% right in sign). RPBE met it. Trends between faces are barely tested. No measured case had a halogen, a precursor or a large ligand, or was on Mo or a silicide.", "In all 26 whole reactions that were checked against tabulated enthalpies (of metal halides, carbonyls and RuO₄), all four methods put the way from the gaseous precursor to the film too far uphill, by a mean 1.6 to 1.9 eV a molecule (47% to 57% of the mean size). Their spread doesn't show this error, and how it's shared among the steps is unknown.", "A random 162 steps were searched again on PET-MAD alone, about three times as hard and from another seed. In rev-vdW-DF2 its top was over 0.1 eV lower (about 14% of a typical barrier) in 24, and that much higher in 11. Only 10 of the lower ones were converged saddles that lead to the products, and those were at most 0.5 eV lower.", "As a test of the program alone, VASP made r²SCAN+rVV10 single points on the same structures for 1099 steps of smaller fragments without spin. Its barriers differed from our DFT code's by a mean 0.004 eV (0.6% of their mean size), and by at most 0.03."], "outcome": "The top is a saddle that was converged on DFT's forces, with a negative curvature along its mode. DFT relaxations from its two sides gave the structures before and after it. Those could stop at 0.05 eV/Å, so either may be a shelf and no true minimum.", "top_above_the_reactants_eV": {"rev-vdW-DF2": 2.36, "r²SCAN+rVV10": 2.55, "optB88-vdW": 2.47, "RPBE": 2.17, "range": "0.38 eV, 16% of their mean size (0.19 eV without RPBE)"}, "reaction_energy_eV": {"rev-vdW-DF2": 2.04, "r²SCAN+rVV10": 2.19, "optB88-vdW": 2.16, "RPBE": 1.87, "range": "0.32 eV, 15% of their mean size (0.15 eV without RPBE)", "signs": "agree"}, "rates": {"about": "By transition-state theory, at kT/h over the highest in free energy of the top and the two sides, with no tunnelling, diffusion or count of equivalent paths. Where two fragments meet, a constant is per site, and is to be multiplied by both coverages. The adsorbate's atoms vibrate harmonically on a rigid slab, with imaginary modes and those under 50 cm⁻¹ raised to that, which understates the entropy of what is loosely bound.", "°C": [200, 300, 400], "forward": {"rev-vdW-DF2_zero_point_change_to_the_top_eV": 0.12, "rev-vdW-DF2_prefactor_over_the_top_at_300_°C_per_s": "1.6e+13", "log10_rate_constant_per_s": {"rev-vdW-DF2": [-13.2, -8.6, -5.3], "r²SCAN+rVV10": [-15.3, -10.3, -6.8], "optB88-vdW": [-14.5, -9.6, -6.2], "RPBE": [-11.2, -6.9, -3.9], "range": [4.1, 3.4, 2.9], "range_without_RPBE": [2.1, 1.7, 1.5]}}, "backward": {"rev-vdW-DF2_zero_point_change_to_the_top_eV": -0.03, "rev-vdW-DF2_prefactor_over_the_top_at_300_°C_per_s": "3.4e+12", "log10_rate_constant_per_s": {"rev-vdW-DF2": [9.5, 10.0, 10.4], "r²SCAN+rVV10": [8.9, 9.6, 10.0], "optB88-vdW": [9.5, 10.0, 10.4], "RPBE": [9.7, 10.2, 10.6], "range": [0.8, 0.6, 0.6], "range_without_RPBE": [0.6, 0.4, 0.4]}}}, "in_rev-vdW-DF2": {"apart": {"Ti(CH3CH(CH3)O)(NH2)*": "Ti to 1 N and 4 Ti; O to 1 Ti; N to 1 Ti", "H*": "H to 1 Ti", "Ti(NH2)*": "Ti to 1 N and 4 Ti; N to 1 Ti", "CH3CH(CH3)OH*": "O to 1 Ti"}, "along_the_path": {"before": {"eV_against_the_top_on_the_structures_mesh": -2.03, "parting_Ti1–O12_Å": 1.92, "forming_O12–H16_Å": 2.25, "bonded": "Ti to 1 N and 4 Ti; O to 1 Ti; N to 1 Ti; H to 1 N"}, "top": {"eV_against_the_top_on_the_structures_mesh": 0.0, "parting_Ti1–O12_Å": 3.44, "forming_O12–H16_Å": 0.98, "bonded": "Ti to 1 N and 4 Ti; N to 1 Ti"}, "after": {"eV_against_the_top_on_the_structures_mesh": -0.41, "parting_Ti1–O12_Å": 4.38, "forming_O12–H16_Å": 0.99, "bonded": "Ti to 1 N and 4 Ti; O to 1 Ti; N to 1 Ti"}}, "at_the_top": {"bonds_to_the_slab_Å": {"Ti1–N(s)": [1.89], "Ti1–Ti(s)": [2.87, 2.89, 3.02, 3.05], "N13–Ti(s)": [2.25]}, "own_bonds_Å": {"C2–C6": 1.52, "C6–C8": 1.52, "C6–O12": 1.45, "Ti1–N13": 1.99}, "bader_charge_e": 0.13, "bader_charges_e": {"Ti1": 0.86, "C2": 0.01, "C6": 0.47, "C8": 0.01, "O12": -1.11, "N13": -1.29}, "work_function_eV": {"clean": 3.17, "with_it": 2.55}, "d_band_centre_of_the_bonded_atoms_when_clean_eV": 0.79, "moment_of_the_cell_μB": 0.62, "largest_move_of_a_slab_atom_Å": 0.15, "wavenumbers_cm-1": "78i 43 58 69 82 92 115 134 168 240 278 280 313 361 421 438 459 466 521 556 567 797 904 916 920 1025 1127 1135 1220 1321 1336 1349 1365 1426 1430 1436 1445 1454 2923 2925 2931 2990 2996 3002 3005 3311 3405 3465", "structure_Å": "Ti1 0.00 0.00 1.90; C2 -3.18 -0.52 4.48; H3 -2.70 0.38 4.90; H4 -2.40 -1.20 4.11; H5 -3.72 -1.02 5.29; C6 -4.12 -0.14 3.35; H7 -4.57 -1.05 2.92; C8 -5.23 0.81 3.78; H9 -5.86 0.35 4.56; H10 -5.88 1.06 2.92; H11 -4.81 1.75 4.18; O12 -3.39 0.43 2.24; N13 1.94 0.29 2.21; H14 2.23 1.20 2.60; H15 2.53 -0.45 2.60; H16 -2.89 1.23 2.51; Ti(s) -0.49 2.05 -0.07; Ti(s) 2.10 0.32 -0.03; Ti(s) -2.23 -0.53 -0.12; Ti(s) 0.35 -2.25 -0.08; N(s) -0.08 -0.10 0.02"}}, "run_times": ["a search for a fragment's poses with the learned potential PET-MAD (111 atoms): 1,111 s on 16 vCPUs (AMD EPYC).", "a search for a step's saddles with the learned potential PET-MAD (112 atoms): 4,311 s on 16 vCPUs (Intel Xeon).", "rev-vdW-DF2 search for a saddle and its ends in our DFT code, with the learned potential PET-MAD choosing the steps (112 atoms): 1,824 s on 16 vCPUs (AMD EPYC).", "rev-vdW-DF2 relaxation of a slab in our DFT code (96 atoms): 72 s on 16 vCPUs (Intel Xeon).", "rev-vdW-DF2 single point on a slab in our DFT code, with a search for lower electronic states, 2 runs (96 atoms): 53 to 339 s each on 16 vCPUs (AMD EPYC, Intel Xeon).", "r²SCAN+rVV10 single point on a slab in our DFT code, with a search for lower electronic states (96 atoms): 141 s on 16 vCPUs (AMD EPYC).", "optB88-vdW single point on a slab in our DFT code, with a search for lower electronic states (96 atoms): 53 s on 16 vCPUs (AMD EPYC).", "RPBE single point on a slab in our DFT code, with a search for lower electronic states (96 atoms): 125 s on 16 vCPUs (Intel Xeon).", "searches for saddles and their ends with a learned potential, and not DFT (112 atoms): 37 s on one shared H100.", "rev-vdW-DF2 single point on a slab in our DFT code, with a search for lower electronic states (112 atoms): 299 s on 32 vCPUs (Intel Xeon).", "r²SCAN+rVV10 single point on a slab in our DFT code, with a search for lower electronic states (112 atoms): 361 s on 32 vCPUs (AMD EPYC).", "optB88-vdW single point on a slab in our DFT code, with a search for lower electronic states (112 atoms): 256 s on 32 vCPUs (AMD EPYC).", "RPBE single point on a slab in our DFT code, with a search for lower electronic states (112 atoms): 372 s on 32 vCPUs (Intel Xeon).", "rev-vdW-DF2 force constants of an adsorbate by finite differences in our DFT code, 3 runs (112 atoms): 1,218 to 1,868 s each on 16 vCPUs (AMD EPYC, Intel Xeon)."]}